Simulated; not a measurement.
{"formula": "CuSc5Se4", "space_group": "I4/m", "property": "electric field gradients and quadrupole couplings", "method": {"name": "r²SCAN", "program": "dft", "known_error": "In our tests on 74 crystals, 83 quadrupole couplings of various elements lay typically 10% from the measured ones, and within 25% four times in five, though small ones can be far off."}, "notes": ["The gradients are for atoms at rest. Vzz is the tensor's principal value of largest size. A coupling is the size of eQVzz/h, for the isotope's tabulated quadrupole moment Q (Stone, IAEA, INDC(NDS)-0833, 2021). A site's number counts its element's sites in the structure's order.", "The remaining notes are on the crystal's structure and ground state.", "r²SCAN puts Cu's and Ag's filled d levels too high, so such a compound's gap is typically 0.6 to 1.1 eV too narrow, and can close."], "caution": "Some of these results are doubtful; see the notes after them.", "values": {"sites": {"Cu": {"Vzz_1e21_V_per_m2": -4.56, "asymmetry": 0.0, "Vzz_axis": "along c (towards a neighbouring Sc)", "isotope": "63Cu", "quadrupole_coupling_size_MHz": 24.3, "highest_NQR_line_MHz": 12.1}, "Sc1": {"Vzz_1e21_V_per_m2": -4.21, "asymmetry": 0.0, "isotope": "45Sc", "quadrupole_coupling_size_MHz": 22.4, "highest_NQR_line_MHz": 4.8}, "Sc2": {"Vzz_1e21_V_per_m2": -1.88, "asymmetry": 0.02, "isotope": "45Sc", "quadrupole_coupling_size_MHz": 10.0, "highest_NQR_line_MHz": 2.15}, "Se": {"Vzz_1e21_V_per_m2": -2.59, "asymmetry": 0.96}}}, "structure": {"cell": {"a": 8.592, "c": 5.46}, "sites": [["Cu", "2a", 0, 0, 0], ["Sc", "2b", 0, 0, 0.5], ["Sc", "8h", 0.0956, 0.2842, 0], ["Se", "8h", 0.1964, 0.5945, 0]], "relaxed_in": "r²SCAN", "starting_structure": "a calculated one from the Alexandria database"}, "ground_state": {"method": "r²SCAN", "program": "dft", "energy_above_hull_meV_per_atom": 28, "magnetic_order": "none"}, "notes_on_the_results": {"notes": ["By Löwdin's projections, Cu's d orbitals hold 9.64 electrons, and dxy + dx²−y² − (dxz + dyz)/2 − dz² is −0.04, with z along the axis of Vzz. These counts move charge from anions to cations, so they compare only between sites with like neighbours, and to about 0.03 electron. A positive imbalance makes Vzz more positive, but uneven p orbitals, which aren't counted, often outweigh it.", "At Sc1, Sc2 and Se, a coarser mesh of k-points may change the gradient by up to a quarter, or by 0.04 × 10²¹ V/m² where it is small.", "Where the asymmetry is near 1, Vzz's sign and axis say little."]}, "run_times": {"this_property": ["r²SCAN single point with electric field gradients, 2 runs (10 atoms): 13 s (1,215 k-points) and 24 s (2,048 k-points) on 16 vCPUs (AMD EPYC).", "r²SCAN single point (10 atoms, 500 k-points): 37 s on 4 vCPUs (AMD EPYC).", "Together these used 12 vCPU-minutes."]}}